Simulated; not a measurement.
{"formula": "NiCoS4", "space_group": "P2/m", "property": "relaxed structure and formation energy", "method": {"name": "r²SCAN+rVV10", "program": "dft", "known_error": "On layered crystals in our tests, it missed measured formation enthalpies by 0.08 eV per atom and volumes by 1.9% on average. Its competing phases and elements may have used any of our builds. Put on one zero, their energies agreed within 0.13 meV per atom in nine of ten, but about one magnetic run in fifty ended in another state."}, "notes": ["A learned potential took the relaxation's first steps, and DFT finished it. No distortion of lower symmetry was looked for, except any that an order of spins or orbitals brings, so the crystal may be unstable against one.", "The hull is built from a list of measured and predicted phases of these elements, in the same method. Most of those were relaxed by a learned potential and then loosely by DFT, which in a few left the potential's cell as it was.", "In our tests the cohesive energies of 22 transition metals missed by 0.4 eV per atom on average, and a compound carries its elements' errors in proportion.", "The states at the Fermi level are averaged over about 0.1 eV.", "A label such as S1 counts that element's sites, in the structure's order."], "structure": {"cell": {"a": 4.69, "b": 3.342, "c": 5.782, "beta": 91.07}, "sites": [["Ni", "1a", 0, 0, 0], ["Co", "1f", 0, 0.5, 0.5], ["S", "2m", 0.2463, 0, 0.3425], ["S", "2n", 0.2392, 0.5, 0.8342]], "relaxed_in": "r²SCAN+rVV10", "before_relaxation": {"source": "a guess, made by putting other elements into another crystal's structure, and relaxing or resizing it with learned potentials", "space_group": "P2/m", "cell": {"a": 4.747, "b": 3.34, "c": 5.784, "beta": 90.7}, "sites": [["Ni", "1a", 0, 0, 0], ["Co", "1f", 0, 0.5, 0.5], ["S", "2m", 0.2429, 0, 0.3406], ["S", "2n", 0.2348, 0.5, 0.8327]]}}, "values": {"formation_energy_eV_per_atom": -0.385, "energy_above_hull_meV_per_atom": 97, "cohesive_energy_eV_per_atom": 4.09, "band_gap_eV": 0.0, "states_at_fermi_level_per_eV_per_atom": 0.26, "unenhanced_sommerfeld_coefficient_mJ_per_K2_per_mol_of_atoms": 0.62, "density_g_per_cm3": 4.51, "volume_Å3_per_atom": 15.1, "magnetic_order": "none", "dimensions_of_bonding": 2, "is_polar": false, "nearest_neighbours_Å": {"Co–S": 2.22, "Ni–S": 2.24}, "neighbours": {"Ni": "6 S (4 at 2.24 and 2 at 2.27 Å) [NiS₆ octahedron, angles 83 to 97°]", "Co": "6 S (2 at 2.22 and 4 at 2.24 Å) [CoS₆ octahedron, angles 83 to 97°]", "S1": "2 Co at 2.24 Å and 1 Ni at 2.27 Å", "S2": "1 Co at 2.22 Å and 2 Ni at 2.24 Å"}, "shortest_distances_of_other_pairs_Å": {"Ni–Co": 3.34, "Ni–Ni": 3.34, "Co–Co": 3.34}, "lowest_mixture_of_other_formulas": [{"formula": "CoS2", "space_group": "Pa-3", "share_of_atoms": 0.5, "formation_energy_eV_per_atom": -0.504, "structure_is_from": "the Materials Project"}, {"formula": "NiS2", "space_group": "Pa-3", "share_of_atoms": 0.5, "formation_energy_eV_per_atom": -0.46, "structure_is_from": "the Materials Project"}], "energy_above_that_mixture_meV_per_atom": 97}, "notes_on_the_results": {"notes": ["Through its 6 S, Ni shares edges with 2 Ni and 4 Co. Through its 6 S, Co shares edges with 4 Ni and 2 Co.", "The strongest bonds, judged by their lengths, form layers, and the shortest contact between those is S–S at 2.97 Å.", "The formation energy is relative to ferromagnetic fcc Ni, ferromagnetic fcc Co (lower in r²SCAN+rVV10 than its usual form) and orthorhombic S₈.", "Another structure of this formula, one from the Materials Project in space group P2_1/c, lies 90 meV per atom below the crystal. That structure has a formation energy of −0.475 eV per atom and 14.5 Å³ per atom, and is listed with 12 atoms in its primitive cell. On its own mesh of k-points, that structure's gap is zero in r²SCAN+rVV10 (a full calculation may find another magnetic order, and a gap that differs by about 1 eV).", "The relaxed crystal is itself among the listed phases, one built by analogy with a form of NiCoTe₄.", "No lower state came from starting with parallel or opposed spins."]}, "run_times": {"relaxation_and_ground_state": ["The learned potential PET-OMat, first guess at the structure, which DFT may not use (6 atoms): 10 s on 4 vCPUs (AMD EPYC).", "r²SCAN+rVV10 single point, 14 runs (6 atoms): from 8 s (96 k-points, spin-polarised) to 18 s (300 k-points, spin-polarised, light settings) on 4 vCPUs, summing to 3.2 min.", "r²SCAN+rVV10 single point, 14 runs (12 atoms, spin-polarised, light settings): from 6 s (168 k-points) to 13 s (160 k-points) on 16 vCPUs (AMD EPYC), summing to 2.3 min.", "r²SCAN+rVV10 relaxation, 2 runs (6 atoms): 10 s (420 k-points, 9 steps) and 19 s (960 k-points, 7 steps) on 16 vCPUs (AMD EPYC).", "r²SCAN+rVV10 single point with band energies (6 atoms, 480 k-points, bands at 626 k-points): 11 s on 16 vCPUs (AMD EPYC).", "Together these used 61 vCPU-minutes."]}}